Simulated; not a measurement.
{"formula": "NaClO3", "space_group": "P2_13", "property": "Seebeck coefficient against doping and temperature", "of": {"carriers": "holes"}, "method": {"name": "Boltzmann equation at a constant relaxation time, on HSE06's bands with spin–orbit coupling, as our own script fitted them to its levels and r²SCAN's", "program": "The DFT code and BoltzTraP2 26.3.1", "known_error": "In our only tests with gaps over 1 eV in r²SCAN, on three oxides and TiCoSb, whose gaps reach 2.2 eV, it fell short of all 14 measured coefficients, typically by a third."}, "notes": ["BoltzTraP2 interpolated the bands from 33 k-points that symmetry leaves distinct, and misses further points near the edges by about 3 meV.", "Each mass is that of one parabolic band with as many holes and the same conductivity or Seebeck coefficient.", "While one sign of carrier conducts, the coefficient depends on how the relaxation time changes with energy, and not on its length. The second set of values has scattering in proportion to the density of states, which in doped crystals missed measurements by more, nearly always falling short, and sometimes had the wrong sign.", "Doping only moves the Fermi level in the static crystal's bands, which is crude at 10²¹ per cm³. Phonon drag and polarons are left out, and whether the crystal can be so doped or so heated isn't calculated.", "The remaining notes are on the crystal's structure and ground state.", "The gap in r²SCAN is typically 20 to 30% too narrow, by our tests."], "caution": "Some of these results are doubtful; see the notes after them.", "structure": {"cell": {"a": 6.538}, "sites": [["Na", "4a", 0.0693, 0.0693, 0.0693], ["Cl", "4a", 0.4152, 0.4152, 0.4152], ["O", "12b", 0.0008, 0.1994, 0.4064]], "relaxed_in": "r²SCAN", "starting_structure": "a measured one from the Crystallography Open Database"}, "values": {"net_doping_per_cm3": [1e+18, 1e+19, 1e+20, 1e+21], "seebeck_coefficient_microvolt_per_K": {"300 K": [813, 615, 416, 215], "600 K": [837, 638, 440, 238], "900 K": [853, 654, 456, 255]}, "seebeck_coefficient_with_scattering_by_density_of_states_microvolt_per_K": {"300 K": [815, 616, 418, 223], "600 K": [882, 684, 486, 288], "900 K": [906, 708, 510, 311]}, "conductivity_over_relaxation_time_1e18_per_ohm_m_s": {"300 K": [0.0032, 0.032, 0.32, 3.1], "600 K": [0.0022, 0.022, 0.22, 2.1], "900 K": [0.0017, 0.017, 0.17, 1.6]}, "fermi_level_below_the_valence_band_top_eV": {"300 K": [-0.2, -0.14, -0.08, -0.01], "600 K": [-0.43, -0.32, -0.2, -0.07], "900 K": [-0.68, -0.5, -0.32, -0.14]}, "conductivity_mass_in_electron_masses": {"300 K": [8.7, 8.7, 8.7, 9.1], "600 K": [13, 13, 13, 13], "900 K": [16, 16, 16, 17]}, "seebeck_mass_in_electron_masses": {"300 K": [12, 12, 12, 11], "600 K": [7.1, 7.1, 7.1, 6.6], "900 K": [5.4, 5.4, 5.3, 5.1]}, "highest_power_factor_over_relaxation_time_1e10_W_per_m_K2_s": {"300 K": 14, "600 K": 12, "900 K": 11}, "doping_at_that_power_factor_per_cm3": {"300 K": 1e+21, "600 K": 1e+21, "900 K": 1e+21}, "seebeck_coefficient_at_that_power_factor_microvolt_per_K": {"300 K": 215, "600 K": 238, "900 K": 255}, "gap_of_these_bands_eV": 7.51}, "ground_state": {"method": "r²SCAN", "program": "dft", "energy_above_hull_meV_per_atom": 121, "magnetic_order": "none"}, "notes_on_the_results": {"notes": ["The holes are so heavy that they may hop rather than move in bands, which the calculation assumes.", "The bands are r²SCAN's, corrected by a fit to HSE06's own levels at 26 k-points. Near the edges the fit misses a point that is left out of it by about 6 meV, on average.", "The bands have a gap of 7.51 eV, against a gap of 6.23 eV in r²SCAN with spin–orbit coupling.", "Within 0.3 eV of their top, the valence bands have maxima at X (3 valleys, shared by 2 bands) and at Γ (one valley, 0.11 eV lower). Valleys with a barrier of under 15 meV between them count as one.", "The highest power factor is sought among the dopings of 10¹⁷ to 10²¹ per cm³ that give the coefficient the carriers' own sign, and leave the Fermi level within 0.5 eV of the gap. At 300, 600 and 900 K it is still rising at one of those limits."]}, "run_times": {"this_property": ["r²SCAN+SOC single point with band energies, 4 runs (20 atoms, 32 k-points): from 8 s (bands at 4 k-points) to 26 s (bands at 32 k-points) on 16 vCPUs (Intel Xeon), summing to 62 s.", "Gaussian-process model of a hybrid's correction to the bands, 3 runs: 1 to 2 s each on 4 vCPUs (AMD EPYC), summing to 4 s.", "HSE06+SOC single point with band energies, 3 runs (20 atoms, 3×3×3 k-mesh, light settings): from 1.9 min (bands at 4 k-points) to 3.0 min (bands at 9 k-points) on 32 vCPUs (Intel Xeon), summing to 7.1 min.", "BoltzTraP2, band interpolation and Boltzmann transport (20 atoms, 34 bands, 33 irreducible k-points): 6 s on 4 vCPUs (AMD EPYC).", "BoltzTraP2, band interpolation and search for valleys (20 atoms, 34 bands, 33 irreducible k-points): 3 s on 4 vCPUs (AMD EPYC).", "Together these used 4.1 vCPU-hours."]}}